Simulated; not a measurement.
{"formula": "Fe2Pd9Ag", "space_group": "P4/mmm", "property": "orbital make-up of the electronic states", "method": {"name": "r²SCAN, with Löwdin's projections of the states", "program": "our DFT code", "known_error": "In our tests on 61 crystals, our DFT code and VASP agreed within 0.05 eV on a centre and 1 point on a share nine times in ten, but another choice of orbitals often changes a share by 10 to 60% of itself, and typically moves a centre by 0.1 eV, or by 0.3 for an early metal's d and 0.7 for a metal's p."}, "notes": ["Our DFT code projects the states on free atoms' orbitals, made orthogonal by Löwdin's method, and our own script averages over energy, so counts and shares are approximate.", "A shell's centre is the mean energy of the middle 80% of its filled states, over all its element's atoms, and its marks are the means around their 10% and 90% points. Its count includes its share of the bonds, so a formally empty shell has one too.", "Energies are from the Fermi level, and states are counted down to −12 eV. A shell may have gaps between its marks, so its centre is a mean and needn't be a level. Weight in a distant band can pull a mark far out, and the centre too.", "Densities of states are of both spins, and are converged to about 5%, except beside narrow peaks and in dips. Those at the Fermi level are averaged over about 0.1 eV, so beside a steep edge they take in its tail.", "The rest of the states lies in shells that aren't named, such as most elements' outer s, or in no orbital, as between the atoms. Most metals' empty p shells aren't projected on, so their neighbours' counts and shares take in part of that weight.", "The remaining notes are on the crystal's structure and ground state.", "r²SCAN puts the magnetic metals Cr, Fe and Co too low in energy beside many of their compounds, so one that has been made can seem unstable, most of all where that element is among its competing phases.", "r²SCAN can give a metal moments that are too large, or that the real one lacks, and can choose the wrong order."], "values": {"filled_shells": {"Fe 3d": {"electrons_per_atom": 6.3, "centre_eV": -4.04, "lower_mark_eV": -5.5, "upper_mark_eV": -1.3}, "Pd 4d": {"electrons_per_atom": 9.3, "centre_eV": -2.74, "lower_mark_eV": -4.9, "upper_mark_eV": -0.9}, "Ag 4d": {"electrons_per_atom": 9.8, "centre_eV": -4.36, "lower_mark_eV": -5.4, "upper_mark_eV": -2.0}}, "states_at_the_fermi_level_per_eV_per_atom": 0.72, "mean_states_per_eV_per_atom_in_ranges_from_the_fermi_level": {"−1.5 to 0 eV": 1.35, "−0.3 to 0 eV": 0.85, "0 to 0.3 eV": 0.58, "0 to 1.5 eV": 0.7}, "shares_at_the_fermi_level_percent": {"Pd 4d": 73, "Fe 3d": 11, "Ag 4d": 1, "the rest": 15}, "states_at_the_fermi_level_per_eV_per_atom_of_its_element": {"Fe 3d": 0.47, "Pd 4d": 0.7, "Ag 4d": 0.11}}, "structure": {"cell": {"a": 3.902, "c": 11.626}, "sites": [["Fe", "2g", 0, 0, 0.3324], ["Pd", "1c", 0.5, 0.5, 0], ["Pd", "2e", 0, 0.5, 0.5], ["Pd", "2h", 0.5, 0.5, 0.3379], ["Pd", "4i", 0, 0.5, 0.1764], ["Ag", "1a", 0, 0, 0]], "relaxed_in": "r²SCAN", "starting_structure": "a calculated one from the Alexandria database"}, "ground_state": {"method": "r²SCAN", "program": "our DFT code", "energy_above_hull_meV_per_atom": 18, "magnetic_order": "ferromagnetic"}, "notes_on_the_results": {"notes": ["Within 1.5 eV of the Fermi level the density of states, per eV and atom and averaged over about 0.1 eV, is highest (2.37) at −1.35 eV. Within 1.5 eV of the Fermi level it is lowest (0.30) at the upper end of that range."]}, "run_times": {"this_property": ["Our DFT code, r²SCAN single point with density of states (12 atoms, 243 k-points, 1,734-point k-mesh for the density of states, spin-polarised): 47 s on 16 vCPUs (AMD EPYC)."]}}